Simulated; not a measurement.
{"formula": "Y2Pd3PtSi4", "space_group": "P-4m2", "property": "relaxed structure and formation energy", "method": {"name": "r²SCAN", "program": "dft", "known_error": "On alloys and other crystals with few anions or none in our tests, it missed measured formation enthalpies by 0.05 eV per atom and volumes by 1.5% on average. Its competing phases and elements may have used any of our builds. Put on one zero, their energies agreed within 0.13 meV per atom in nine of ten, but about one magnetic run in fifty ended in another state."}, "notes": ["A learned potential took the relaxation's first steps, and DFT finished it. No distortion of lower symmetry was looked for, except any that an order of spins or orbitals brings, so the crystal may be unstable against one.", "The values with spin–orbit coupling rest on a further run, with no atom moved. All the others leave it out.", "The hull is built from a list of measured and predicted phases of these elements, in the same method. Most of those were relaxed by a learned potential and then loosely by DFT, which in a few left the potential's cell as it was.", "In our tests the cohesive energies of 22 transition metals missed by 0.4 eV per atom on average, and a compound carries its elements' errors in proportion.", "The states at the Fermi level are averaged over about 0.1 eV.", "A label such as Pd1 counts that element's sites, in the structure's order.", "The formation energy is relative to hcp Y (ferromagnetic in r²SCAN, unlike the real metal; the moments lower that metal by about 40 meV per Y atom), fcc Pd (ferromagnetic in r²SCAN, unlike the real metal; the moments lower that metal by about 10 meV per Pd atom), fcc Pt and diamond Si.", "Our list of phases has no other structure of this formula, so none was compared."], "structure": {"cell": {"a": 4.142, "c": 9.95}, "sites": [["Y", "2g", 0, 0.5, 0.2526], ["Pd", "1a", 0, 0, 0], ["Pd", "2g", 0, 0.5, 0.6259], ["Pt", "1b", 0.5, 0.5, 0], ["Si", "1c", 0.5, 0.5, 0.5], ["Si", "1d", 0, 0, 0.5], ["Si", "2g", 0, 0.5, 0.8667]], "relaxed_in": "r²SCAN", "before_relaxation": {"source": "a calculated one from the Alexandria database", "space_group": "P-4m2", "cell": {"a": 4.181, "c": 9.94}, "sites": [["Y", "2g", 0, 0.5, 0.253], ["Pd", "1a", 0, 0, 0], ["Pd", "2g", 0, 0.5, 0.6259], ["Pt", "1b", 0.5, 0.5, 0], ["Si", "1c", 0.5, 0.5, 0.5], ["Si", "1d", 0, 0, 0.5], ["Si", "2g", 0, 0.5, 0.8672]]}}, "values": {"formation_energy_eV_per_atom": -0.97, "energy_above_hull_meV_per_atom": 61, "cohesive_energy_eV_per_atom": 5.46, "band_gap_eV": 0.0, "states_at_fermi_level_per_eV_per_atom": 0.42, "unenhanced_sommerfeld_coefficient_mJ_per_K2_per_mol_of_atoms": 1.0, "density_g_per_cm3": 7.83, "volume_Å3_per_atom": 17.07, "magnetic_order": "none", "formation_energy_with_spin_orbit_eV_per_atom": -0.967, "band_gap_with_spin_orbit_eV": 0.0, "states_at_fermi_level_with_spin_orbit_per_eV_per_atom": 0.42, "dimensions_of_bonding": 3, "is_polar": false, "nearest_neighbours_Å": {"Pd–Si": 2.4, "Pt–Si": 2.46, "Y–Si": 3.16}, "neighbours": {"Y": "8 Si (4 at 3.16 and 4 at 3.22 Å), 6 Pd (4 at 3.17 and 2 at 3.26 Å) and 2 Pt at 3.26 Å [1 more Si at 3.84 Å]", "Pd1": "4 Si at 2.46 Å, 4 Pt at 2.93 Å and 4 Y at 3.26 Å", "Pd2": "5 Si (1 at 2.40 and 4 at 2.42 Å) and 4 Y at 3.17 Å", "Pt": "4 Si at 2.46 Å, 4 Pd at 2.93 Å and 4 Y at 3.26 Å", "Si1 and Si2": "4 Pd at 2.42 Å, 4 Si at 2.93 Å and 4 Y at 3.22 Å", "Si3": "3 Pd (1 at 2.40 and 2 at 2.46 Å), 2 Pt at 2.46 Å and 4 Y at 3.16 Å"}, "shortest_distances_of_other_pairs_Å": {"Pd–Pd": 3.85}, "lowest_mixture_of_other_formulas": [{"formula": "YPd2Si2", "space_group": "I4/mmm", "share_of_atoms": 0.5, "formation_energy_eV_per_atom": -0.976, "structure_is_from": "the Materials Project"}, {"formula": "YPdPtSi2", "space_group": "P4/nmm", "share_of_atoms": 0.5, "formation_energy_eV_per_atom": -1.087, "structure_is_by_analogy": true}], "energy_above_that_mixture_meV_per_atom": 61}, "notes_on_the_results": {"notes": ["No lower state came from starting with parallel spins."]}, "run_times": {"relaxation_and_ground_state": ["The learned potential PET-MAD, first guess at the structure, which DFT may not use (10 atoms): 17 s on 4 vCPUs (AMD EPYC).", "r²SCAN single point, 5 runs (10 atoms): from 13 s (196 k-points, light settings) to 23 s (576 k-points) on 4 vCPUs (AMD EPYC), summing to 93 s.", "r²SCAN relaxation (10 atoms, 256 k-points, 5 steps): 14 s on 16 vCPUs (AMD EPYC).", "r²SCAN single point with band energies (10 atoms, 256 k-points, bands at 144 k-points): 15 s on 16 vCPUs (AMD EPYC).", "r²SCAN single point with density of states (10 atoms, 147 k-points, 1,176-point k-mesh for the density of states): 19 s on 4 vCPUs (AMD EPYC).", "r²SCAN+SOC single point with density of states (10 atoms, 147 k-points, 1,176-point k-mesh for the density of states): 27 s on 16 vCPUs (AMD EPYC).", "Together these used 24 vCPU-minutes."]}}